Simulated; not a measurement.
{"fragment": "SiH4", "formula": "SiH4", "face": "W(110)", "about": "Part of a network of reactions for the thermal atomic layer deposition of W on itself. The slab was cut from the crystal at rev-vdW-DF2's lattice (a = 3.172 Å), and is 6.7 Å thick, with its lowest 50% of atoms held. In rev-vdW-DF2's tests of this slab with Cl, CO and an adatom, a finer k-mesh than the energies' moved an energy of adsorption by up to 0.04 eV (2.1%), a wider cell (where the site was the same) by 0.010 eV (0.5%), and more held layers by 0.02 eV (0.8%), where the percentages are of those energies' mean size.", "method": "Plane-wave PAW DFT. rev-vdW-DF2 made the structures and vibrations, from starts that learned potentials proposed, and r²SCAN+rVV10, optB88-vdW and RPBE are single points on those structures. optB88-vdW is close kin to rev-vdW-DF2, so their agreement shows little, and RPBE has no dispersion, so it binds large fragments too weakly. A star marks what is adsorbed. Each fragment is alone in its cell on a clean face, where a film that grows is crowded and rough. Energies are electronic, with no zero-point energy unless they say so. The slab is W64, with its lowest 32 atoms held, in a cell of 1.14 nm² by 22.5 Å, with a dipole correction. Its k-mesh is 3×3 for structures and 3×3 for energies, which are extrapolated from a Gaussian smearing of 0.2 eV. Each energy had a search for lower electronic states. rev-vdW-DF2's also tested for a magnet, and the other methods have spin only where it found one. Free molecules and solids were relaxed in rev-vdW-DF2 too, in cells and meshes of their own, and each method has one cutoff for them and the slab. Atoms count as bonded within 1.22 times the sum of their covalent radii plus 0.1 Å, and hollows of different stacking aren't told apart. Wavenumbers are with the slab held still, so by the reduced mass the stretch of a bond to one of its atoms is too low, by up to about half where that atom is much the lighter.", "search": "The learned potential PET-MAD relaxed 32 starts, which were made by bringing the free molecule down onto the face, and as that could put its centre on the slab, 24 more that were docked. It then tried 16 changes to the lowest. Another learned potential relaxed 96 more starts. DFT relaxed 2 of the proposed structures.", "known_errors": ["Against 9 binding energies of H, O and small molecules on Ru, Rh and Ir, derived from measurements, the mean absolute error was 0.33 eV (29% of the mean size) in rev-vdW-DF2, 0.49 (43%) in r²SCAN+rVV10, 0.33 (29%) in optB88-vdW and 0.29 (25%) in RPBE. In rev-vdW-DF2, all of them were too strong. RPBE's error is mostly that of NH₃ and two alkanes, which it binds too weakly or not at all. In rev-vdW-DF2, 7 differences between them of over 0.2 eV (0.61 on average) were 25% off, and 100% had the right sign. So rev-vdW-DF2 missed our pass mark (0.2 eV and 25%, with differences under 50% off and 85% right in sign). Trends between faces are barely tested. No measured case had a halogen, a precursor or a large ligand, or was on Mo or a compound.", "A random 75 early fragments were searched again, about three times as hard and from another seed. In rev-vdW-DF2 that found a state over 0.1 eV lower (3% of a mean formation energy) in 6 of them, by at most 0.8 eV. The larger ones among them had had about 50 to 65 starts on PET-MAD, where later ones have 112."], "first_starts_that_became_something_else_on_PET-MAD": {"SiH3* + H*": 25, "SiH2* + 2 H*": 1}, "adsorption_energy_eV": {"reaction": "SiH4(g) → SiH4*", "rev-vdW-DF2": -2.69, "r²SCAN+rVV10": -3.17, "optB88-vdW": -2.46, "RPBE": -2.1, "range": "1.07 eV, 41% of their mean size (0.71 eV without RPBE)", "signs": "agree"}, "desorption": {"about": "Whole, by detailed balance with an ideal gas, assuming that every collision sticks with no barrier, on 15 sites a nm². It may react sooner. The adsorbate's atoms vibrate harmonically on a rigid slab, with imaginary modes and those under 50 cm⁻¹ raised to that, which understates the entropy of what is loosely bound.", "°C": [200, 300, 400], "rev-vdW-DF2_zero_point_change_on_adsorbing_eV": -0.02, "free_energy_of_adsorption_at_10_Pa_eV": {"rev-vdW-DF2": [-1.56, -1.32, -1.09], "r²SCAN+rVV10": [-2.05, -1.81, -1.57], "optB88-vdW": [-1.33, -1.09, -0.86], "RPBE": [-0.98, -0.73, -0.5]}, "log10_rate_constant_per_s": {"rev-vdW-DF2": [-12.5, -7.5, -4.1], "r²SCAN+rVV10": [-17.7, -11.8, -7.7], "optB88-vdW": [-10.0, -5.5, -2.3], "RPBE": [-6.2, -2.3, 0.4], "range": [11.5, 9.5, 8.1], "range_without_RPBE": [7.7, 6.3, 5.4]}}, "in_rev-vdW-DF2": {"bonded": "Si to 3 W; H to 1 W (×3)", "bonds_to_the_slab_Å": {"Si1–W(s)": [2.52, 2.52, 2.61], "H3–W(s)": [1.82], "H4–W(s)": [1.86], "H5–W(s)": [1.82]}, "own_bonds_Å": {"Si1–H2": 1.49, "Si1–H3": 1.76, "Si1–H4": 1.75, "Si1–H5": 1.76}, "bader_charge_e": -0.67, "bader_charges_e": {"Si1": 1.45, "H2": -0.61, "H3": -0.49, "H4": -0.52, "H5": -0.49}, "work_function_eV": {"clean": 5.02, "with_it": 4.82}, "d_band_centre_of_the_bonded_atoms_when_clean_eV": 0.0, "largest_move_of_a_slab_atom_Å": 0.1, "wavenumbers_cm-1": "174 210 333 350 366 543 564 657 938 951 1008 1491 1611 1626 2165", "poses_and_their_eV_above_it_on_the_structures_mesh": [["Si to 3 W; H to 1 W (×3)", 0.0], ["Si to 2 W; H to 1 W (×2)", 0.66]], "structure_Å": "Si1 0.00 0.00 1.91; H2 0.13 -0.09 3.39; H3 -0.79 -1.57 1.85; H4 -1.43 1.01 1.92; H5 1.21 1.28 1.85; W(s) 1.33 1.05 0.04; W(s) -0.55 -1.60 0.04; W(s) -1.51 1.07 0.07"}, "run_times": ["a search for a fragment's poses with the learned potential PET-MAD (69 atoms): 227 s on 16 vCPUs (AMD EPYC).", "relaxations with a learned potential, and not DFT (69 atoms): 14 s on one shared H100.", "rev-vdW-DF2 relaxation of a slab, 3 runs (64 to 69 atoms): 78 to 323 s each on 16 vCPUs (Intel Xeon).", "rev-vdW-DF2 single point on a slab, with a search for lower electronic states, 3 runs (64 to 69 atoms): 35 to 337 s each on 16 vCPUs (AMD EPYC).", "r²SCAN+rVV10 single point on a slab, with a search for lower electronic states, 2 runs (64 to 69 atoms): 196 to 254 s each on 16 vCPUs (Intel Xeon).", "optB88-vdW single point on a slab, with a search for lower electronic states, 2 runs (64 to 69 atoms): 39 to 75 s each on 16 vCPUs (AMD EPYC).", "RPBE single point on a slab, with a search for lower electronic states, 2 runs (64 to 69 atoms): 36 to 76 s each on 16 vCPUs (AMD EPYC, Intel Xeon).", "rev-vdW-DF2 force constants of an adsorbate by finite differences in the DFT code (69 atoms): 1,280 s on 16 vCPUs (Intel Xeon)."]}